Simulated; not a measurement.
{"property": "cleavage", "host": "ZrC", "host_structure": "rock-salt", "plane": "(2 1 1)", "series": ["The cleavage of rock-salt ZrC", "The cleavage of rock-salt crystals on (2 1 1)"], "definition": "The work of separation is the energy to part the crystal at a cut, per unit area, and so is the sum of the two new faces' energies. The rigid one moves the two sides apart with no atom relaxed, and the traction is its slope with the opening. The cut is the one with the lowest relaxed work that was found in the plane's own cell, and the lowest work also counts any wider cell that was searched. Griffith's toughness is the stress intensity at which a sharp mode-I crack on this plane releases the lowest work, by anisotropic elasticity in plane strain. It is given as a range over the directions of the crack's front. It leaves out lattice trapping and plastic flow, so a ductile metal's real toughness is far higher. The z axis is the plane's normal, so a slab's upper face is (2 1 1).", "method": "r²SCAN in VASP 6.6.1 (a patched build), on 32 atoms that are 15.4 Å thick, in a cell of 3.33 × 8.16 Å, with about 12.5 Å of vacuum once they're apart. The learned potential PET-MAD ranked 2 cuts of the plane's own cell, and searched the lowest for other forms, in 92 relaxations from shakes and bursts of heat. It searched 3 doubled cells likewise, for reconstructions and stepped cuts, in 353 more. r²SCAN then relaxed the starts that are listed, and every value and structure here is DFT's. No atom was added or removed, and a reconstruction of a longer period would be missed. Proposed forms in which a layer peels off were left out, since in a metastable crystal they begin another phase. So were clean faces on which the search's heat or hard shakes had put an atom on another element's site, or sunk one metal below another, which takes diffusion. The slab's middle, with 10 of its atoms, was held as in the crystal. The rest was relaxed on 32 k-points, and the energy is on 72 k-points, with Methfessel–Paxton smearing of 0.2 eV and, where its faces differ, a dipole correction. A relaxation had that only if the slab has a gap and its two vacuum levels differ by over 1 eV. The closed cell has the same points in the plane, and its cut was opened by lengthening its third vector, with fewer points along that as it opens, which can move the curve's tail by up to 3% of the work. All values are from plane waves to 600 eV and the PAW datasets Zr_sv_GW and C_GW_new. Stresses were corrected for the basis's Pulay stress. Moments, parallel on each face, were tried on any d elements among the atoms that lose bonds, and then also on any C or N that loses about three or more. A magnetic state is given if it's over 4 meV lower, so where moments are just setting in, a traction can be too high by a few per cent of the peak. PBEsol, RPBE and r²SCAN+rVV10 repeated the key energies, and the traction at r²SCAN's peak, as single points on its structures, strained to their own lattices, but for r²SCAN+rVV10, which is on r²SCAN's. The other functionals had the starting moments of r²SCAN's magnetic states, and tried no others. Bader's charges are from critic2. Neighbours are listed out to 2.87 Å, or to 1.22 times the nearest one's distance if that is more, and gaps are those on the k-mesh. There is no spin–orbit coupling, zero-point motion or temperature.", "known_errors": "The main method missed its check against published measurements, most of them taken from abstracts or at second hand: Griffith's toughness was off by 64% (1.3 MPa√m) at the median of 12 measured planes of metallic crystals, and too low in 9, as plastic flow adds to the real one, and the order was right in 60% of the pairs whose measurements differ by over 30%. The plane of lowest toughness was one that is seen to cleave most readily in 36 of 47 crystals. In a sample of planes, a finer k-mesh or a thicker slab moved the work by under 1%, but by 3% where a face reconstructs deeply. Single points in a second code, our DFT code, on the same structures gave most works within 2%, and all within about 4%. With dispersion a slab still attracts its images: twice the vacuum raised such functionals' works by up to 0.013 J/m², which is 3% of a layered crystal's. A harder search of the wider cells was then added wherever a wider form competes, except in metallic elements, but such a plane may have a still lower one. The traction is that of the cut of the lowest rigid work, and on the learned potential another cut's peak is over 10% lower in 4% of planes.", "doubts": ["Some of these results are doubtful; see the notes after them."], "rigid_work_of_separation_J_per_m2": {"r2SCAN": 8.98, "PBEsol": 9.28, "RPBE": 8.08, "r2SCAN+rVV10": 9.51}, "relaxed_work_of_separation_J_per_m2": {"r2SCAN": 5.62, "PBEsol": 5.9, "RPBE": 4.81, "r2SCAN+rVV10": 6.15}, "agreement_on_the_lowest_work": "The methods span 1.34 J/m², or 24% of their mean size.", "peak_traction_GPa": {"r2SCAN": 53.2, "PBEsol": 53.4, "RPBE": 47.5, "r2SCAN+rVV10": 54.4}, "agreement_on_the_traction": "The methods span 6.9 GPa, or 13% of their mean size.", "opening_at_the_peak_r2SCAN_ang": 0.71, "Griffith_toughness_r2SCAN_MPa_sqrt_m": [1.54, 1.55], "stiffness_along_the_normal_r2SCAN_GPa": 454, "cut": {"bonds_broken_in_the_cell": "8 Zr–C of 2.36 Å", "outermost_atoms": "1 C on the upper face and 1 Zr on the lower", "shape": "it shares one atomic plane's atoms between the sides", "bonds_broken_per_nm2": 29.4, "rigid_work_per_broken_bond_r2SCAN_eV": 1.91}, "perfect_crystal_r2SCAN": {"space_group": "Fm-3m (225)", "conventional_cell_to_which_the_indices_refer": {"a_ang": 4.712}, "atoms": [{"element": "Zr", "neighbours_ang": "6 C at 2.356", "bader_charge_e": 1.98}, {"element": "C", "neighbours_ang": "6 Zr at 2.356", "bader_charge_e": -1.98}]}, "rigid_opening_r2SCAN": {"columns": ["opening_ang", "energy_J_per_m2", "traction_GPa", "largest_moment_muB"], "rows": ["0 | 0.0 | 0.03 | –", "0.15 | 0.192 | 24.0 | –", "0.3 | 0.676 | 39.4 | –", "0.45 | 1.342 | 48.3 | –", "0.6 | 2.102 | 52.4 | –", "0.71 | 2.684 | 53.2 | –", "0.8 | 3.161 | 52.8 | –", "1.05 | 4.433 | 48.4 | –", "1.4 | 5.928 | 37.0 | 0.49", "1.9 | 7.477 | 22.4 | 0.2", "2.6 | 8.345 | 7.7 | 0.77", "3.6 | 8.752 | 1.93 | 0.9", "apart | 8.985 | – | 0.98"]}, "starts_on_the_coarser_mesh_r2SCAN": [{"start": "the rigid cut", "cut": {"bonds_broken_in_the_cell": "8 Zr–C of 2.36 Å", "outermost_atoms": "1 Zr + 1 C on both faces", "gap_between_its_atomic_planes_ang": 0.96}, "work_J_per_m2": 7.65}, {"start": "the rigid cut", "work_J_per_m2": 8.49}, {"start": "the potential's lowest", "cut": {"bonds_broken_in_the_cell": "8 Zr–C of 2.36 Å", "outermost_atoms": "1 Zr + 1 C on both faces", "gap_between_its_atomic_planes_ang": 0.96}, "work_J_per_m2": 6.43}, {"start": "the potential's lowest", "work_J_per_m2": 5.76}, {"start": "a trial of moments", "work_J_per_m2": 5.62, "ended": "as the one given"}, {"start": "a trial of moments that has some on C or N", "work_J_per_m2": 5.62}, {"start": "a shake of the best", "work_J_per_m2": 5.62}], "relaxed_slab_r2SCAN": {"work_function_eV": {"upper_face": 4.17, "lower_face": 3.12}, "moment_muB_per_cell": 2.27, "outermost_atoms_of_the_upper_face": [{"element": "C", "depth_ang": 0.0, "moved_outwards_ang": -0.38, "moved_sideways_ang": 2.01, "neighbours_ang": "1 C at 1.283, 2 Zr at 2.420, 1 Zr at 2.484, 1 C at 2.824", "bader_charge_e": -0.68, "moment_muB": 0.0}, {"element": "C", "depth_ang": 0.44, "moved_outwards_ang": 0.14, "moved_sideways_ang": 0.39, "neighbours_ang": "1 C at 1.283, 2 Zr at 2.340, 1 Zr at 2.667", "bader_charge_e": -0.88, "moment_muB": 0.0}, {"element": "Zr", "depth_ang": 0.75, "moved_outwards_ang": -0.17, "moved_sideways_ang": 0.11, "neighbours_ang": "1 C at 2.191, 2 C at 2.207, 1 C at 2.484", "bader_charge_e": 1.78, "moment_muB": 0.01}, {"element": "C", "depth_ang": 1.43, "moved_outwards_ang": 0.11, "moved_sideways_ang": 0.2, "neighbours_ang": "2 Zr at 2.207, 1 Zr at 2.384, 2 Zr at 2.453", "bader_charge_e": -1.93, "moment_muB": 0.0}, {"element": "Zr", "depth_ang": 1.74, "moved_outwards_ang": -0.2, "moved_sideways_ang": 0.04, "neighbours_ang": "1 C at 2.160, 2 C at 2.307, 2 C at 2.340, 2 C at 2.420", "bader_charge_e": 1.93, "moment_muB": 0.0}], "outermost_atoms_of_the_lower_face": [{"element": "Zr", "depth_ang": 0.0, "moved_outwards_ang": -0.17, "moved_sideways_ang": 0.07, "neighbours_ang": "2 C at 2.205, 1 C at 2.222", "bader_charge_e": 1.37, "moment_muB": 0.24}, {"element": "C", "depth_ang": 0.76, "moved_outwards_ang": 0.02, "moved_sideways_ang": 0.07, "neighbours_ang": "2 Zr at 2.205, 3 Zr at 2.399", "bader_charge_e": -1.98, "moment_muB": -0.02}, {"element": "Zr", "depth_ang": 0.92, "moved_outwards_ang": -0.13, "moved_sideways_ang": 0.05, "neighbours_ang": "1 C at 2.186, 2 C at 2.240", "bader_charge_e": 1.29, "moment_muB": 0.3}, {"element": "C", "depth_ang": 1.68, "moved_outwards_ang": 0.07, "moved_sideways_ang": 0.02, "neighbours_ang": "1 Zr at 2.222, 2 Zr at 2.240, 3 Zr at 2.431", "bader_charge_e": -2.11, "moment_muB": -0.03}, {"element": "Zr", "depth_ang": 1.83, "moved_outwards_ang": -0.08, "moved_sideways_ang": 0.07, "neighbours_ang": "1 C at 2.217, 2 C at 2.342, 2 C at 2.397", "bader_charge_e": 1.82, "moment_muB": 0.1}], "structure": {"cell_ang": [[3.332, 0.0, 0.0], [0.0, 8.162, 0.0], [0.0, 0.0, 27.9]], "atoms_ang": ["Zr 1.666 -2.654 6.423", "C -3.332 6.734 7.187", "Zr 3.332 -5.394 7.347", "C -1.666 4.058 8.107", "Zr 4.998 -8.232 8.250", "C 0.000 1.377 9.033", "Zr 6.664 -10.885 9.210", "C 1.666 -1.340 10.067", "Zr 8.330 -13.614 10.137", "C 3.332 -4.081 11.040", "Zr 9.995 -16.324 11.100", "C 4.998 -6.801 12.021", "Zr 11.661 -19.044 12.021", "C 6.664 -9.522 12.983", "Zr 13.327 -21.764 12.983", "C 8.330 -12.242 13.945", "Zr 14.993 -24.485 13.945", "C 9.995 -14.963 14.907", "Zr 16.659 -27.205 14.907", "C 11.661 -17.683 15.868", "Zr 18.325 -29.926 15.868", "C 13.327 -20.449 16.881", "Zr 19.991 -32.648 16.758", "C 14.993 -23.090 17.894", "Zr 21.657 -35.393 17.726", "C 16.659 -25.883 18.679", "Zr 23.323 -38.045 18.846", "C 18.325 -28.370 19.821", "Zr 24.989 -40.844 19.512", "C 19.991 -31.682 20.816", "Zr 26.655 -43.417 20.505", "C 19.991 -32.888 21.255"]}}, "notes_on_the_results": {"doubts": ["From either of two starts, a single point for PBEsol's value kept under half the moments of the state that it repeats, so it may be another magnetic state's.", "The clean slab's relaxation reaches its held middle, whose bonds changed by up to 2.9% and whose forces reach 0.6 eV/Å. So a thicker slab may give a lower work.", "r²SCAN gave the host's atoms at the faces moments of up to 0.98 μB, though the crystal isn't a magnet. It tends to overstate metals' magnetism.", "Even in the plane's own cell, the clean faces are a reconstruction that the search found, and which may need heat to form. Relaxed as they were cut, their work without spin is 1.89 J/m², or 34%, higher."]}, "run_times": ["r²SCAN relaxation of the crystal, in VASP (2 atoms): 137 s on 16 vCPUs (AMD EPYC).", "a search of cuts and their faces on the learned potential PET-MAD (32 atoms): 354 s on 16 vCPUs (AMD EPYC).", "r²SCAN relaxation of a slab, in VASP, 6 runs (32 atoms): 1,325 to 3,989 s each on 32 vCPUs (AMD EPYC).", "r²SCAN relaxation of a slab, from a shake, in VASP (32 atoms): 7,083 s on 32 vCPUs (AMD EPYC).", "r²SCAN single point of a slab, in VASP, 5 runs (32 atoms): 681 to 8,230 s each on 32 vCPUs (AMD EPYC, Intel Xeon).", "r²SCAN single point of the closed cell, in VASP (32 atoms): 1,450 s on 32 vCPUs (AMD EPYC).", "r²SCAN single point of a partly opened cut, in VASP, 11 runs (32 atoms): 726 to 7,658 s each on 32 vCPUs (AMD EPYC, Intel Xeon).", "PBEsol relaxation of the crystal, in VASP (2 atoms): 30 s on 16 vCPUs (Intel Xeon).", "PBEsol single point of the closed cell, in VASP (32 atoms): 533 s on 32 vCPUs (AMD EPYC).", "PBEsol single point of a slab, in VASP, 3 runs (32 atoms): 2,440 to 4,850 s each on 32 vCPUs (AMD EPYC, Intel Xeon).", "PBEsol single point of a partly opened cut, in VASP (32 atoms): 466 s on 32 vCPUs (Intel Xeon).", "RPBE relaxation of the crystal, in VASP (2 atoms): 32 s on 16 vCPUs (AMD EPYC).", "RPBE single point of the closed cell, in VASP (32 atoms): 451 s on 32 vCPUs (AMD EPYC).", "RPBE single point of a slab, in VASP, 3 runs (32 atoms): 1,952 to 2,572 s each on 32 vCPUs (AMD EPYC).", "RPBE single point of a partly opened cut, in VASP (32 atoms): 539 s on 32 vCPUs (AMD EPYC).", "r²SCAN+rVV10 single point of the closed cell, in VASP (32 atoms): 926 s on 32 vCPUs (AMD EPYC).", "r²SCAN+rVV10 single point of a slab, in VASP, 2 runs (32 atoms): 3,345 to 3,375 s each on 32 vCPUs (AMD EPYC).", "r²SCAN+rVV10 single point of a partly opened cut, in VASP (32 atoms): 1,447 s on 32 vCPUs (AMD EPYC).", "a search of faces in a wider cell on the learned potential PET-MAD, 3 runs (64 atoms): 301 to 413 s each on 16 vCPUs (Intel Xeon).", "r²SCAN phonons and stiffness of the unstrained crystal, in VASP (32 atoms): 1,185 s on 32 vCPUs (Intel Xeon)."]}